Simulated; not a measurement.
{"material": "amorphous Be₀.₇Sr₀.₃O₁ on GaN", "family": "amorphous insulators on GaN and silicon carbide", "design": {"channel": "GaN", "host": "Be", "guest": "Sr", "share": 0.3, "nitrogen": 0}, "what": "one periodic stack of amorphous Be₀.₇Sr₀.₃O₁ and GaN(0001), with two interfaces", "formula": "Be49Ga120Sr21H18N120O79", "method": "Quenched from the melt with the learned potential PET-MAD, and partly relaxed in r²SCAN with the channel's inner planes held. The barriers use this stack's line-up, HSE06 edges for the channel, and dielectric-dependent PBE0 edges for the vibrating glass. The channel is two mirrored halves, whose backs are capped with hydrogen and face each other across a gap.", "check_against_measurements": {"summary": "Barriers for holes were compared with 18 photoemission values from three groups, mostly of simple oxides on GaN. A change of insulator within one group's values was 0.63 eV off, against 1.03 eV for predicting no change, but among the metal oxides alone it was hardly better than predicting no change. Barriers for electrons failed the same check (1.6 eV off, no better than no change), and oxynitrides, the interface's own dipole and the other properties are unchecked.", "properties": {"barrier for holes": {"bar": "missed, with an error in a change of 0.63 eV, where 0.5 was allowed and predicting no change gives 1.03", "least_change_taken_as_resolved": "0.65 eV"}}, "failed": {"barrier for electrons": "an error in a change of 1.63 eV, against a bar of 0.50 and 1.60 for predicting no change"}}, "known_limit": "Against 12 measured cases on GaN and SiC, ten of this method's conduction edges were within about 0.8 eV, as often high as low. MgO's was about 3 eV too low, and that of an oxide of Al and Ti 1.5 eV too high. So a change in the barrier for electrons between insulators was no better than predicting none.", "caveats": ["By our own rule, a cell is partly crystallised if its cations' strongest Bragg peak is over half a perfect crystal's. Glassy ones have 0.15 to 0.4 of it, and some lie between.", "The hybrid's gaps of these glasses can miss those of real films by about 2 eV either way. Silica's is 9.9 eV against a measured 8.9 (Afanas'ev and Stesmans, 2000), and MgO's barriers on GaN are 2.3 eV for holes and 0.1 for electrons, against a measured 1.2 and 2.8 (Supardan and colleagues, 2019)."], "quench_ps": 13.8, "partly_crystallised": false, "strongest_bragg_peak_of_the_cations": 0.107, "barriers_ev": {"electrons": 1.616, "holes": 1.805}, "r2scan_gap_at_one_k_point_ev": 1.826, "largest_force_left_ev_angstrom": 0.041, "structure_from_learned_potential": {"lattice_angstrom": [[9.567, 5.524, 0.0], [-9.567, 5.524, 0.0], [0.0, 0.0, 47.51]], "sites_fractional": [["Ga", 0.0046, 0.5056, 0.5885], ["Ga", 0.1686, 0.8358, 0.5914], ["Ga", 0.0083, 0.9989, 0.5885], ["Ga", 0.1696, 0.3347, 0.5911], ["Ga", 0.3414, 0.6748, 0.5927], ["Ga", 0.3404, 0.1797, 0.5916], ["Ga", 0.5035, 0.5063, 0.5895], ["Ga", 0.6652, 0.8352, 0.5917], ["Ga", 0.5082, 0.0074, 0.5895], ["Ga", 0.6733, 0.3421, 0.5922], ["Ga", 0.8422, 0.6708, 0.5921], ["Ga", 0.8396, 0.1784, 0.5919], ["N", 0.1752, 0.6724, 0.5778], ["N", 0.3369, 0.0076, 0.5787], ["N", 0.1712, 0.1709, 0.5766], ["N", 0.3343, 0.5052, 0.5774], ["N", 0.5034, 0.8374, 0.5764], ["N", 0.5075, 0.3413, 0.5769], ["N", 0.6741, 0.6727, 0.5784], ["N", 0.836, 0.0051, 0.5795], ["N", 0.6742, 0.1762, 0.5773], ["N", 0.8378, 0.5053, 0.5763], ["N", 0.0037, 0.8312, 0.5754], ["N", 0.0066, 0.3378, 0.5769], ["Ga", 0.1686, 0.668, 0.5364], ["Ga", 0.3333, 0.0011, 0.5368], ["Ga", 0.1679, 0.1677, 0.5358], ["Ga", 0.3329, 0.5009, 0.5363], ["Ga", 0.5, 0.8331, 0.5359], ["Ga", 0.5013, 0.3341, 0.5361], ["Ga", 0.6685, 0.6678, 0.5366], ["Ga", 0.8331, 0.0007, 0.5369], ["Ga", 0.6682, 0.1687, 0.5362], ["Ga", 0.8331, 0.5006, 0.5359], ["Ga", 0.0001, 0.8318, 0.5354], ["Ga", 0.001, 0.3334, 0.5359], ["N", 0.0, 0.5, 0.5224], ["N", 0.1667, 0.8333, 0.5224], ["N", 0.0, 0.0, 0.5224], ["N", 0.1667, 0.3333, 0.5224], ["N", 0.3333, 0.6667, 0.5224], ["N", 0.3333, 0.1667, 0.5224], ["N", 0.5, 0.5, 0.5224], ["N", 0.6667, 0.8333, 0.5224], ["N", 0.5, 0.0, 0.5224], ["N", 0.6667, 0.3333, 0.5224], ["N", 0.8333, 0.6667, 0.5224], ["N", 0.8333, 0.1667, 0.5224], ["Ga", 0.0, 0.5, 0.4812], ["Ga", 0.1667, 0.8333, 0.4812], ["Ga", 0.0, 0.0, 0.4812], ["Ga", 0.1667, 0.3333, 0.4812], ["Ga", 0.3333, 0.6667, 0.4812], ["Ga", 0.3333, 0.1667, 0.4812], ["Ga", 0.5, 0.5, 0.4812], ["Ga", 0.6667, 0.8333, 0.4812], ["Ga", 0.5, 0.0, 0.4812], ["Ga", 0.6667, 0.3333, 0.4812], ["Ga", 0.8333, 0.6667, 0.4812], ["Ga", 0.8333, 0.1667, 0.4812], ["N", 0.1667, 0.6667, 0.4678], ["N", 0.3333, 1.0, 0.4678], ["N", 0.1667, 0.1667, 0.4678], ["N", 0.3333, 0.5, 0.4678], ["N", 0.5, 0.8333, 0.4678], ["N", 0.5, 0.3333, 0.4678], ["N", 0.6667, 0.6667, 0.4678], ["N", 0.8333, 1.0, 0.4678], ["N", 0.6667, 0.1667, 0.4678], ["N", 0.8333, 0.5, 0.4678], ["N", 0.0, 0.8333, 0.4678], ["N", 1.0, 0.3333, 0.4678], ["Ga", 0.1667, 0.6667, 0.4266], ["Ga", 0.3333, 1.0, 0.4266], ["Ga", 0.1667, 0.1667, 0.4266], ["Ga", 0.3333, 0.5, 0.4266], ["Ga", 0.5, 0.8333, 0.4266], ["Ga", 0.5, 0.3333, 0.4266], ["Ga", 0.6667, 0.6667, 0.4266], ["Ga", 0.8333, 1.0, 0.4266], ["Ga", 0.6667, 0.1667, 0.4266], ["Ga", 0.8333, 0.5, 0.4266], ["Ga", 0.0, 0.8333, 0.4266], ["Ga", 1.0, 0.3333, 0.4266], ["N", 0.0, 0.5, 0.4131], ["N", 0.1667, 0.8333, 0.4131], ["N", 0.0, 0.0, 0.4131], ["N", 0.1667, 0.3333, 0.4131], ["N", 0.3333, 0.6667, 0.4131], ["N", 0.3333, 0.1667, 0.4131], ["N", 0.5, 0.5, 0.4131], ["N", 0.6667, 0.8333, 0.4131], ["N", 0.5, 0.0, 0.4131], ["N", 0.6667, 0.3333, 0.4131], ["N", 0.8333, 0.6667, 0.4131], ["N", 0.8333, 0.1667, 0.4131], ["Ga", 0.0, 0.5, 0.3719], ["Ga", 0.1667, 0.8333, 0.3719], ["Ga", 0.0, 0.0, 0.3719], ["Ga", 0.1667, 0.3333, 0.3719], ["Ga", 0.3333, 0.6667, 0.3719], ["Ga", 0.3333, 0.1667, 0.3719], ["Ga", 0.5, 0.5, 0.3719], ["Ga", 0.6667, 0.8333, 0.3719], ["Ga", 0.5, 0.0, 0.3719], ["Ga", 0.6667, 0.3333, 0.3719], ["Ga", 0.8333, 0.6667, 0.3719], ["Ga", 0.8333, 0.1667, 0.3719], ["N", 0.1667, 0.6667, 0.3584], ["N", 0.3333, 1.0, 0.3584], ["N", 0.1667, 0.1667, 0.3584], ["N", 0.3333, 0.5, 0.3584], ["N", 0.5, 0.8333, 0.3584], ["N", 0.5, 0.3333, 0.3584], ["N", 0.6667, 0.6667, 0.3584], ["N", 0.8333, 1.0, 0.3584], ["N", 0.6667, 0.1667, 0.3584], ["N", 0.8333, 0.5, 0.3584], ["N", 0.0, 0.8333, 0.3584], ["N", 1.0, 0.3333, 0.3584], ["H", 0.3333, 1.0, 0.337], ["H", 0.1667, 0.1667, 0.337], ["H", 0.3333, 0.5, 0.337], ["H", 0.5, 0.8333, 0.337], ["H", 0.6667, 0.6667, 0.337], ["H", 0.6667, 0.1667, 0.337], ["H", 0.8333, 0.5, 0.337], ["H", 0.0, 0.8333, 0.337], ["H", 1.0, 0.3333, 0.337], ["Ga", 0.998, 0.5006, 0.0], ["Ga", 0.161, 0.8287, 0.0027], ["Ga", 0.9933, 0.9918, 0.9995], ["Ga", 0.1629, 0.3293, 0.0028], ["Ga", 0.3244, 0.6591, 0.0007], ["Ga", 0.3289, 0.1627, 0.9999], ["Ga", 0.494, 0.4919, 0.9994], ["Ga", 0.6605, 0.8249, 0.9983], ["Ga", 0.4927, 0.9925, 0.9954], ["Ga", 0.6706, 0.3386, 0.9973], ["Ga", 0.8323, 0.6621, 0.0011], ["Ga", 0.8293, 0.1636, 0.0068], ["N", 0.1632, 0.6628, 0.0152], ["N", 0.3325, 0.9974, 0.0128], ["N", 0.1594, 0.1592, 0.0137], ["N", 0.3317, 0.4971, 0.0144], ["N", 0.4952, 0.829, 0.0117], ["N", 0.5, 0.328, 0.0128], ["N", 0.6621, 0.6605, 0.0127], ["N", 0.8272, 0.9947, 0.0131], ["N", 0.66, 0.1628, 0.0111], ["N", 0.8319, 0.4967, 0.0146], ["N", 0.9949, 0.831, 0.0151], ["N", 0.9945, 0.3319, 0.0145], ["Ga", 0.1663, 0.666, 0.0554], ["Ga", 0.334, 0.0001, 0.0541], ["Ga", 0.1659, 0.1649, 0.0546], ["Ga", 0.3344, 0.5006, 0.055], ["Ga", 0.4995, 0.8334, 0.0535], ["Ga", 0.5005, 0.333, 0.054], ["Ga", 0.6659, 0.6655, 0.0541], ["Ga", 0.8328, 0.9975, 0.0551], ["Ga", 0.6632, 0.1664, 0.0542], ["Ga", 0.8331, 0.4995, 0.0548], ["Ga", 0.9993, 0.8329, 0.0553], ["Ga", 0.0005, 0.3351, 0.0557], ["N", 0.0, 0.5, 0.0681], ["N", 0.1667, 0.8333, 0.0681], ["N", 0.0, 0.0, 0.0681], ["N", 0.1667, 0.3333, 0.0681], ["N", 0.3333, 0.6667, 0.0681], ["N", 0.3333, 0.1667, 0.0681], ["N", 0.5, 0.5, 0.0681], ["N", 0.6667, 0.8333, 0.0681], ["N", 0.5, 0.0, 0.0681], ["N", 0.6667, 0.3333, 0.0681], ["N", 0.8333, 0.6667, 0.0681], ["N", 0.8333, 0.1667, 0.0681], ["Ga", 0.0, 0.5, 0.1093], ["Ga", 0.1667, 0.8333, 0.1093], ["Ga", 0.0, 0.0, 0.1093], ["Ga", 0.1667, 0.3333, 0.1093], ["Ga", 0.3333, 0.6667, 0.1093], ["Ga", 0.3333, 0.1667, 0.1093], ["Ga", 0.5, 0.5, 0.1093], ["Ga", 0.6667, 0.8333, 0.1093], ["Ga", 0.5, 0.0, 0.1093], ["Ga", 0.6667, 0.3333, 0.1093], ["Ga", 0.8333, 0.6667, 0.1093], ["Ga", 0.8333, 0.1667, 0.1093], ["N", 0.1667, 0.6667, 0.1228], ["N", 0.3333, 1.0, 0.1228], ["N", 0.1667, 0.1667, 0.1228], ["N", 0.3333, 0.5, 0.1228], ["N", 0.5, 0.8333, 0.1228], ["N", 0.5, 0.3333, 0.1228], ["N", 0.6667, 0.6667, 0.1228], ["N", 0.8333, 1.0, 0.1228], ["N", 0.6667, 0.1667, 0.1228], ["N", 0.8333, 0.5, 0.1228], ["N", 0.0, 0.8333, 0.1228], ["N", 1.0, 0.3333, 0.1228], ["Ga", 0.1667, 0.6667, 0.164], ["Ga", 0.3333, 1.0, 0.164], ["Ga", 0.1667, 0.1667, 0.164], ["Ga", 0.3333, 0.5, 0.164], ["Ga", 0.5, 0.8333, 0.164], ["Ga", 0.5, 0.3333, 0.164], ["Ga", 0.6667, 0.6667, 0.164], ["Ga", 0.8333, 1.0, 0.164], ["Ga", 0.6667, 0.1667, 0.164], ["Ga", 0.8333, 0.5, 0.164], ["Ga", 0.0, 0.8333, 0.164], ["Ga", 1.0, 0.3333, 0.164], ["N", 0.0, 0.5, 0.1775], ["N", 0.1667, 0.8333, 0.1775], ["N", 0.0, 0.0, 0.1775], ["N", 0.1667, 0.3333, 0.1775], ["N", 0.3333, 0.6667, 0.1775], ["N", 0.3333, 0.1667, 0.1775], ["N", 0.5, 0.5, 0.1775], ["N", 0.6667, 0.8333, 0.1775], ["N", 0.5, 0.0, 0.1775], ["N", 0.6667, 0.3333, 0.1775], ["N", 0.8333, 0.6667, 0.1775], ["N", 0.8333, 0.1667, 0.1775], ["Ga", 0.0, 0.5, 0.2187], ["Ga", 0.1667, 0.8333, 0.2187], ["Ga", 0.0, 0.0, 0.2187], ["Ga", 0.1667, 0.3333, 0.2187], ["Ga", 0.3333, 0.6667, 0.2187], ["Ga", 0.3333, 0.1667, 0.2187], ["Ga", 0.5, 0.5, 0.2187], ["Ga", 0.6667, 0.8333, 0.2187], ["Ga", 0.5, 0.0, 0.2187], ["Ga", 0.6667, 0.3333, 0.2187], ["Ga", 0.8333, 0.6667, 0.2187], ["Ga", 0.8333, 0.1667, 0.2187], ["N", 0.1667, 0.6667, 0.2321], ["N", 0.3333, 1.0, 0.2321], ["N", 0.1667, 0.1667, 0.2321], ["N", 0.3333, 0.5, 0.2321], ["N", 0.5, 0.8333, 0.2321], ["N", 0.5, 0.3333, 0.2321], ["N", 0.6667, 0.6667, 0.2321], ["N", 0.8333, 1.0, 0.2321], ["N", 0.6667, 0.1667, 0.2321], ["N", 0.8333, 0.5, 0.2321], ["N", 0.0, 0.8333, 0.2321], ["N", 1.0, 0.3333, 0.2321], ["H", 0.3333, 1.0, 0.2536], ["H", 0.1667, 0.1667, 0.2536], ["H", 0.3333, 0.5, 0.2536], ["H", 0.5, 0.8333, 0.2536], ["H", 0.6667, 0.6667, 0.2536], ["H", 0.6667, 0.1667, 0.2536], ["H", 0.8333, 0.5, 0.2536], ["H", 0.0, 0.8333, 0.2536], ["H", 1.0, 0.3333, 0.2536], ["O", 0.3024, 0.5109, 0.8193], ["O", 0.2496, 0.0332, 0.7996], ["O", 0.5189, 0.644, 0.6749], ["O", 0.9601, 0.9484, 0.9611], ["Sr", 0.2005, 0.7299, 0.7386], ["O", 0.1491, 0.3394, 0.9654], ["Sr", 0.8626, 0.0013, 0.6486], ["O", 0.2178, 0.449, 0.9182], ["O", 0.9796, 0.9237, 0.8718], ["O", 0.1887, 0.3267, 0.6303], ["O", 0.6337, 0.8194, 0.6313], ["Be", 0.8054, 0.9272, 0.9441], ["Be", 0.8576, 0.5021, 0.6395], ["O", 0.4901, 0.1068, 0.7092], ["O", 0.0714, 0.394, 0.669], ["Be", 0.1622, 0.9337, 0.7721], ["O", 0.4635, 0.8606, 0.7301], ["Be", 0.079, 0.4245, 0.7746], ["Sr", 0.6716, 0.5911, 0.9299], ["Be", 0.3904, 0.5438, 0.6916], ["O", 0.0081, 0.5235, 0.9613], ["O", 0.4915, 0.5449, 0.7888], ["O", 0.1535, 0.8242, 0.6303], ["Be", 0.2022, 0.0286, 0.8305], ["Sr", 0.7239, 0.8277, 0.8436], ["Be", 0.1566, 0.7502, 0.8543], ["O", 0.6836, 0.0156, 0.8806], ["Be", 0.8876, 0.8799, 0.7875], ["Be", 0.8575, 0.3967, 0.7382], ["Sr", 0.6716, 0.1817, 0.9288], ["O", 0.0698, 0.5049, 0.8008], ["O", 0.8694, 0.9902, 0.8039], ["Be", 0.1487, 0.3087, 0.664], ["Be", 0.9218, 0.814, 0.6981], ["O", 0.355, 0.3088, 0.9153], ["O", 0.2783, 0.633, 0.9622], ["Sr", 0.1735, 0.6549, 0.6616], ["Sr", 0.4955, 0.0331, 0.855], ["Sr", 0.0825, 0.1766, 0.9298], ["O", 0.9382, 0.3384, 0.757], ["Be", 0.9872, 0.8039, 0.8564], ["Be", 0.0217, 0.6188, 0.7965], ["Sr", 0.5089, 0.0528, 0.7586], ["O", 0.5847, 0.7126, 0.7468], ["O", 0.8205, 0.1286, 0.7121], ["O", 0.9922, 0.4924, 0.6274], ["O", 0.9434, 0.1368, 0.8773], ["Be", 0.4655, 0.2841, 0.8971], ["O", 0.6667, 0.8162, 0.9599], ["Be", 0.8004, 0.0143, 0.9013], ["O", 0.0004, 0.1386, 0.7437], ["Be", 0.5669, 0.2634, 0.7174], ["O", 0.6935, 0.3251, 0.7393], ["O", 0.5284, 0.0106, 0.6274], ["Sr", 0.7082, 0.2013, 0.6681], ["Be", 0.3356, 0.5318, 0.7837], ["Be", 0.9875, 0.8098, 0.953], ["Sr", 0.6472, 0.521, 0.6632], ["O", 0.5566, 0.5822, 0.8449], ["Be", 0.4957, 0.6602, 0.6422], ["Be", 0.6048, 0.7038, 0.7796], ["O", 0.6006, 0.833, 0.7987], ["O", 0.0088, 0.8243, 0.9198], ["Be", 0.4481, 0.8044, 0.7937], ["O", 0.9064, 0.9284, 0.7148], ["Be", 0.1447, 0.6704, 0.9508], ["Be", 0.3575, 0.2804, 0.6948], ["O", 0.0237, 0.8863, 0.6737], ["O", 0.8736, 0.7301, 0.8348], ["Be", 0.9905, 0.3623, 0.6412], ["Be", 0.2072, 0.477, 0.9498], ["Be", 0.4546, 0.5408, 0.8204], ["O", 0.9633, 0.5327, 0.724], ["Sr", 0.8123, 0.3025, 0.8005], ["Sr", 0.0799, 0.4963, 0.8885], ["O", 0.4718, 0.4625, 0.9611], ["O", 0.1342, 0.808, 0.9646], ["Be", 0.9419, 0.0946, 0.7093], ["Be", 0.4431, 0.9237, 0.7007], ["Be", 0.8583, 0.1601, 0.746], ["Be", 0.8676, 0.5135, 0.9485], ["O", 0.7942, 0.8673, 0.9104], ["O", 0.5098, 0.3559, 0.7064], ["Be", 0.9266, 0.8688, 0.9013], ["Be", 0.304, 0.0132, 0.7128], ["O", 0.825, 0.0776, 0.9327], ["Be", 0.8129, 0.1515, 0.8667], ["Be", 0.109, 0.0469, 0.6833], ["Sr", 0.3418, 0.0252, 0.6523], ["Be", 0.3432, 0.3569, 0.6347], ["O", 0.1963, 0.643, 0.8481], ["Sr", 0.7898, 0.4934, 0.8603], ["O", 0.0173, 0.9328, 0.7684], ["O", 0.8814, 0.5367, 0.9143], ["O", 0.0139, 0.9617, 0.6253], ["Be", 0.9815, 0.9914, 0.7427], ["Sr", 0.1176, 0.3757, 0.7181], ["Be", 0.352, 0.4503, 0.9102], ["O", 0.7668, 0.7257, 0.786], ["Be", 0.1988, 0.5599, 0.8229], ["O", 0.1519, 0.1255, 0.8411], ["Be", 0.885, 0.5598, 0.6998], ["O", 0.2802, 0.8741, 0.6951], ["Sr", 0.2845, 0.9792, 0.93], ["O", 0.7179, 0.3739, 0.9595], ["O", 0.5776, 0.4235, 0.8842], ["Be", 0.8269, 0.6603, 0.8062], ["O", 0.4157, 0.9145, 0.8065], ["O", 0.0483, 0.1492, 0.6824], ["O", 0.5349, 0.9279, 0.6747], ["O", 0.4873, 0.9869, 0.9565], ["O", 0.7429, 0.089, 0.7712], ["O", 0.3635, 0.2293, 0.6297], ["O", 0.2182, 0.9029, 0.8434], ["O", 0.8747, 0.2109, 0.6311], ["O", 0.3143, 0.1706, 0.9615], ["Be", 0.2622, 0.8918, 0.8079], ["Be", 0.0215, 0.694, 0.9076], ["Be", 0.5281, 0.5272, 0.8744], ["O", 0.8516, 0.48, 0.6728], ["O", 0.2566, 0.9731, 0.7451], ["O", 0.357, 0.6831, 0.773], ["O", 0.858, 0.5426, 0.8003], ["Sr", 0.1352, 0.1824, 0.7909], ["O", 0.7923, 0.2626, 0.8521], ["Be", 0.5198, 0.8792, 0.6426], ["O", 0.871, 0.666, 0.6313], ["O", 0.3343, 0.5912, 0.7167], ["O", 0.1693, 0.7055, 0.9182], ["O", 0.3768, 0.7045, 0.6323], ["Be", 0.4367, 0.7053, 0.7414], ["Sr", 0.6606, 0.5422, 0.7448], ["O", 0.8593, 0.6597, 0.9627], ["Be", 0.3839, 0.3158, 0.9483], ["O", 0.2015, 0.4065, 0.7689], ["O", 0.47, 0.1473, 0.8971], ["Be", 0.031, 0.0763, 0.8613], ["Sr", 0.6517, 0.8498, 0.7061], ["O", 0.7033, 0.3735, 0.6301], ["O", 0.4738, 0.5106, 0.6283], ["Sr", 0.4696, 0.7715, 0.9297], ["Be", 0.0142, 0.8303, 0.6397], ["O", 0.1301, 0.7731, 0.7891], ["O", 0.4786, 0.5838, 0.8993], ["O", 0.2603, 0.116, 0.6951], ["O", 0.8262, 0.661, 0.7049], ["O", 0.0241, 0.7027, 0.8729], ["Be", 0.7354, 0.9733, 0.7896], ["O", 0.3044, 0.377, 0.6817]]}, "structure_after_r2scan": {"lattice_angstrom": [[9.567, 5.524, 0.0], [-9.567, 5.524, 0.0], [0.0, 0.0, 47.51]], "sites_fractional": [["Ga", 0.0027, 0.5038, 0.5884], ["Ga", 0.1664, 0.834, 0.5912], ["Ga", 0.0061, 0.9974, 0.5884], ["Ga", 0.1682, 0.3332, 0.5909], ["Ga", 0.3395, 0.6731, 0.5922], ["Ga", 0.339, 0.1776, 0.5914], ["Ga", 0.5016, 0.5044, 0.5894], ["Ga", 0.6632, 0.8334, 0.5916], ["Ga", 0.5063, 0.0059, 0.5895], ["Ga", 0.6715, 0.3408, 0.5917], ["Ga", 0.8405, 0.6692, 0.5917], ["Ga", 0.8377, 0.1766, 0.5916], ["N", 0.1732, 0.6708, 0.5777], ["N", 0.3352, 0.0059, 0.5786], ["N", 0.1698, 0.1692, 0.5766], ["N", 0.3328, 0.5036, 0.5772], ["N", 0.5019, 0.8362, 0.5763], ["N", 0.5056, 0.3399, 0.5767], ["N", 0.6722, 0.6711, 0.5783], ["N", 0.8341, 0.0036, 0.5793], ["N", 0.6724, 0.1746, 0.5772], ["N", 0.8367, 0.5041, 0.5761], ["N", 0.0023, 0.83, 0.5752], ["N", 0.0052, 0.3365, 0.5768], ["Ga", 0.1684, 0.6678, 0.5364], ["Ga", 0.333, 0.0009, 0.5368], ["Ga", 0.1677, 0.1675, 0.5359], ["Ga", 0.3327, 0.5007, 0.5363], ["Ga", 0.4999, 0.8331, 0.5359], ["Ga", 0.5011, 0.334, 0.536], ["Ga", 0.6682, 0.6676, 0.5366], ["Ga", 0.8327, 0.0005, 0.5369], ["Ga", 0.6679, 0.1685, 0.5362], ["Ga", 0.8331, 0.5006, 0.5358], ["Ga", 1.0, 0.8317, 0.5353], ["Ga", 0.0009, 0.3333, 0.5359], ["N", 0.0, 0.5, 0.5224], ["N", 0.1667, 0.8333, 0.5224], ["N", 0.0, 0.0, 0.5224], ["N", 0.1667, 0.3333, 0.5224], ["N", 0.3333, 0.6667, 0.5224], ["N", 0.3333, 0.1667, 0.5224], ["N", 0.5, 0.5, 0.5224], ["N", 0.6667, 0.8333, 0.5224], ["N", 0.5, 0.0, 0.5224], ["N", 0.6667, 0.3333, 0.5224], ["N", 0.8333, 0.6667, 0.5224], ["N", 0.8333, 0.1667, 0.5224], ["Ga", 0.0, 0.5, 0.4812], ["Ga", 0.1667, 0.8333, 0.4812], ["Ga", 0.0, 0.0, 0.4812], ["Ga", 0.1667, 0.3333, 0.4812], ["Ga", 0.3333, 0.6667, 0.4812], ["Ga", 0.3333, 0.1667, 0.4812], ["Ga", 0.5, 0.5, 0.4812], ["Ga", 0.6667, 0.8333, 0.4812], ["Ga", 0.5, 0.0, 0.4812], ["Ga", 0.6667, 0.3333, 0.4812], ["Ga", 0.8333, 0.6667, 0.4812], ["Ga", 0.8333, 0.1667, 0.4812], ["N", 0.1667, 0.6667, 0.4678], ["N", 0.3333, 1.0, 0.4678], ["N", 0.1667, 0.1667, 0.4678], ["N", 0.3333, 0.5, 0.4678], ["N", 0.5, 0.8333, 0.4678], ["N", 0.5, 0.3333, 0.4678], ["N", 0.6667, 0.6667, 0.4678], ["N", 0.8333, 1.0, 0.4678], ["N", 0.6667, 0.1667, 0.4678], ["N", 0.8333, 0.5, 0.4678], ["N", 0.0, 0.8333, 0.4678], ["N", 1.0, 0.3333, 0.4678], ["Ga", 0.1667, 0.6667, 0.4266], ["Ga", 0.3333, 1.0, 0.4266], ["Ga", 0.1667, 0.1667, 0.4266], ["Ga", 0.3333, 0.5, 0.4266], ["Ga", 0.5, 0.8333, 0.4266], ["Ga", 0.5, 0.3333, 0.4266], ["Ga", 0.6667, 0.6667, 0.4266], ["Ga", 0.8333, 1.0, 0.4266], ["Ga", 0.6667, 0.1667, 0.4266], ["Ga", 0.8333, 0.5, 0.4266], ["Ga", 0.0, 0.8333, 0.4266], ["Ga", 1.0, 0.3333, 0.4266], ["N", 0.0, 0.5, 0.4131], ["N", 0.1667, 0.8333, 0.4131], ["N", 0.0, 0.0, 0.4131], ["N", 0.1667, 0.3333, 0.4131], ["N", 0.3333, 0.6667, 0.4131], ["N", 0.3333, 0.1667, 0.4131], ["N", 0.5, 0.5, 0.4131], ["N", 0.6667, 0.8333, 0.4131], ["N", 0.5, 0.0, 0.4131], ["N", 0.6667, 0.3333, 0.4131], ["N", 0.8333, 0.6667, 0.4131], ["N", 0.8333, 0.1667, 0.4131], ["Ga", 0.0, 0.5, 0.3719], ["Ga", 0.1667, 0.8333, 0.3719], ["Ga", 0.0, 0.0, 0.3719], ["Ga", 0.1667, 0.3333, 0.3719], ["Ga", 0.3333, 0.6667, 0.3719], ["Ga", 0.3333, 0.1667, 0.3719], ["Ga", 0.5, 0.5, 0.3719], ["Ga", 0.6667, 0.8333, 0.3719], ["Ga", 0.5, 0.0, 0.3719], ["Ga", 0.6667, 0.3333, 0.3719], ["Ga", 0.8333, 0.6667, 0.3719], ["Ga", 0.8333, 0.1667, 0.3719], ["N", 0.1667, 0.6667, 0.3584], ["N", 0.3333, 1.0, 0.3584], ["N", 0.1667, 0.1667, 0.3584], ["N", 0.3333, 0.5, 0.3584], ["N", 0.5, 0.8333, 0.3584], ["N", 0.5, 0.3333, 0.3584], ["N", 0.6667, 0.6667, 0.3584], ["N", 0.8333, 1.0, 0.3584], ["N", 0.6667, 0.1667, 0.3584], ["N", 0.8333, 0.5, 0.3584], ["N", 0.0, 0.8333, 0.3584], ["N", 1.0, 0.3333, 0.3584], ["H", 0.3333, 1.0, 0.337], ["H", 0.1667, 0.1667, 0.337], ["H", 0.3333, 0.5, 0.337], ["H", 0.5, 0.8333, 0.337], ["H", 0.6667, 0.6667, 0.337], ["H", 0.6667, 0.1667, 0.337], ["H", 0.8333, 0.5, 0.337], ["H", 0.0, 0.8333, 0.337], ["H", 1.0, 0.3333, 0.337], ["Ga", 0.9991, 0.5012, 0.9997], ["Ga", 0.1619, 0.8293, 0.0022], ["Ga", 0.9944, 0.9924, 0.9993], ["Ga", 0.1636, 0.3299, 0.0027], ["Ga", 0.3251, 0.6596, 0.0004], ["Ga", 0.3297, 0.1633, 0.9999], ["Ga", 0.4942, 0.4922, 0.9993], ["Ga", 0.6614, 0.8252, 0.9986], ["Ga", 0.4931, 0.9929, 0.9955], ["Ga", 0.6717, 0.3399, 0.9972], ["Ga", 0.8335, 0.6628, 0.0007], ["Ga", 0.8304, 0.1644, 0.0065], ["N", 0.164, 0.6637, 0.0149], ["N", 0.3327, 0.9976, 0.0127], ["N", 0.1602, 0.1598, 0.0136], ["N", 0.3324, 0.4979, 0.0143], ["N", 0.4958, 0.8293, 0.0118], ["N", 0.5008, 0.3288, 0.0128], ["N", 0.6632, 0.6604, 0.0127], ["N", 0.8285, 0.9955, 0.013], ["N", 0.661, 0.1637, 0.011], ["N", 0.8335, 0.4979, 0.0144], ["N", 0.996, 0.8314, 0.0148], ["N", 0.9954, 0.3329, 0.0144], ["Ga", 0.1664, 0.6662, 0.0552], ["Ga", 0.3339, 0.0, 0.054], ["Ga", 0.1659, 0.165, 0.0546], ["Ga", 0.3345, 0.5008, 0.0549], ["Ga", 0.4993, 0.8332, 0.0535], ["Ga", 0.5006, 0.3331, 0.054], ["Ga", 0.6661, 0.6653, 0.054], ["Ga", 0.833, 0.9977, 0.055], ["Ga", 0.6632, 0.1665, 0.0541], ["Ga", 0.8333, 0.4997, 0.0547], ["Ga", 0.9993, 0.8329, 0.0551], ["Ga", 0.0006, 0.3353, 0.0556], ["N", 0.0, 0.5, 0.0681], ["N", 0.1667, 0.8333, 0.0681], ["N", 0.0, 0.0, 0.0681], ["N", 0.1667, 0.3333, 0.0681], ["N", 0.3333, 0.6667, 0.0681], ["N", 0.3333, 0.1667, 0.0681], ["N", 0.5, 0.5, 0.0681], ["N", 0.6667, 0.8333, 0.0681], ["N", 0.5, 0.0, 0.0681], ["N", 0.6667, 0.3333, 0.0681], ["N", 0.8333, 0.6667, 0.0681], ["N", 0.8333, 0.1667, 0.0681], ["Ga", 0.0, 0.5, 0.1093], ["Ga", 0.1667, 0.8333, 0.1093], ["Ga", 0.0, 0.0, 0.1093], ["Ga", 0.1667, 0.3333, 0.1093], ["Ga", 0.3333, 0.6667, 0.1093], ["Ga", 0.3333, 0.1667, 0.1093], ["Ga", 0.5, 0.5, 0.1093], ["Ga", 0.6667, 0.8333, 0.1093], ["Ga", 0.5, 0.0, 0.1093], ["Ga", 0.6667, 0.3333, 0.1093], ["Ga", 0.8333, 0.6667, 0.1093], ["Ga", 0.8333, 0.1667, 0.1093], ["N", 0.1667, 0.6667, 0.1228], ["N", 0.3333, 1.0, 0.1228], ["N", 0.1667, 0.1667, 0.1228], ["N", 0.3333, 0.5, 0.1228], ["N", 0.5, 0.8333, 0.1228], ["N", 0.5, 0.3333, 0.1228], ["N", 0.6667, 0.6667, 0.1228], ["N", 0.8333, 1.0, 0.1228], ["N", 0.6667, 0.1667, 0.1228], ["N", 0.8333, 0.5, 0.1228], ["N", 0.0, 0.8333, 0.1228], ["N", 1.0, 0.3333, 0.1228], ["Ga", 0.1667, 0.6667, 0.164], ["Ga", 0.3333, 1.0, 0.164], ["Ga", 0.1667, 0.1667, 0.164], ["Ga", 0.3333, 0.5, 0.164], ["Ga", 0.5, 0.8333, 0.164], ["Ga", 0.5, 0.3333, 0.164], ["Ga", 0.6667, 0.6667, 0.164], ["Ga", 0.8333, 1.0, 0.164], ["Ga", 0.6667, 0.1667, 0.164], ["Ga", 0.8333, 0.5, 0.164], ["Ga", 0.0, 0.8333, 0.164], ["Ga", 1.0, 0.3333, 0.164], ["N", 0.0, 0.5, 0.1775], ["N", 0.1667, 0.8333, 0.1775], ["N", 0.0, 0.0, 0.1775], ["N", 0.1667, 0.3333, 0.1775], ["N", 0.3333, 0.6667, 0.1775], ["N", 0.3333, 0.1667, 0.1775], ["N", 0.5, 0.5, 0.1775], ["N", 0.6667, 0.8333, 0.1775], ["N", 0.5, 0.0, 0.1775], ["N", 0.6667, 0.3333, 0.1775], ["N", 0.8333, 0.6667, 0.1775], ["N", 0.8333, 0.1667, 0.1775], ["Ga", 0.0, 0.5, 0.2187], ["Ga", 0.1667, 0.8333, 0.2187], ["Ga", 0.0, 0.0, 0.2187], ["Ga", 0.1667, 0.3333, 0.2187], ["Ga", 0.3333, 0.6667, 0.2187], ["Ga", 0.3333, 0.1667, 0.2187], ["Ga", 0.5, 0.5, 0.2187], ["Ga", 0.6667, 0.8333, 0.2187], ["Ga", 0.5, 0.0, 0.2187], ["Ga", 0.6667, 0.3333, 0.2187], ["Ga", 0.8333, 0.6667, 0.2187], ["Ga", 0.8333, 0.1667, 0.2187], ["N", 0.1667, 0.6667, 0.2321], ["N", 0.3333, 1.0, 0.2321], ["N", 0.1667, 0.1667, 0.2321], ["N", 0.3333, 0.5, 0.2321], ["N", 0.5, 0.8333, 0.2321], ["N", 0.5, 0.3333, 0.2321], ["N", 0.6667, 0.6667, 0.2321], ["N", 0.8333, 1.0, 0.2321], ["N", 0.6667, 0.1667, 0.2321], ["N", 0.8333, 0.5, 0.2321], ["N", 0.0, 0.8333, 0.2321], ["N", 1.0, 0.3333, 0.2321], ["H", 0.3333, 1.0, 0.2536], ["H", 0.1667, 0.1667, 0.2536], ["H", 0.3333, 0.5, 0.2536], ["H", 0.5, 0.8333, 0.2536], ["H", 0.6667, 0.6667, 0.2536], ["H", 0.6667, 0.1667, 0.2536], ["H", 0.8333, 0.5, 0.2536], ["H", 0.0, 0.8333, 0.2536], ["H", 1.0, 0.3333, 0.2536], ["O", 0.2824, 0.4924, 0.8188], ["O", 0.2396, 0.0295, 0.7999], ["O", 0.5121, 0.6391, 0.6747], ["O", 0.9619, 0.9489, 0.9607], ["Sr", 0.1918, 0.7235, 0.739], ["O", 0.1492, 0.34, 0.9654], ["Sr", 0.856, 0.9979, 0.6491], ["O", 0.2151, 0.4475, 0.9183], ["O", 0.9588, 0.9072, 0.8703], ["O", 0.1862, 0.3211, 0.6301], ["O", 0.6285, 0.8165, 0.631], ["Be", 0.8073, 0.9265, 0.9448], ["Be", 0.8535, 0.5003, 0.6392], ["O", 0.4815, 0.1007, 0.7091], ["O", 0.0678, 0.3905, 0.6684], ["Be", 0.1525, 0.9279, 0.7725], ["O", 0.4549, 0.8529, 0.73], ["Be", 0.0686, 0.4165, 0.774], ["Sr", 0.6711, 0.5912, 0.9303], ["Be", 0.3839, 0.5384, 0.6916], ["O", 0.0106, 0.5243, 0.9609], ["O", 0.4784, 0.5356, 0.7891], ["O", 0.1483, 0.8218, 0.63], ["Be", 0.197, 0.0254, 0.8312], ["Sr", 0.7045, 0.8136, 0.8437], ["Be", 0.1559, 0.7534, 0.8536], ["O", 0.6712, 0.0049, 0.8827], ["Be", 0.8769, 0.8701, 0.788], ["Be", 0.848, 0.39, 0.7384], ["Sr", 0.6693, 0.1794, 0.9294], ["O", 0.06, 0.4995, 0.7998], ["O", 0.8592, 0.9798, 0.805], ["Be", 0.1454, 0.3063, 0.6635], ["Be", 0.9146, 0.8086, 0.6978], ["O", 0.353, 0.3086, 0.9156], ["O", 0.2803, 0.6355, 0.9616], ["Sr", 0.1689, 0.6514, 0.6617], ["Sr", 0.4931, 0.0338, 0.8549], ["Sr", 0.0811, 0.1781, 0.9296], ["O", 0.9292, 0.3306, 0.7564], ["Be", 0.9587, 0.7804, 0.8572], ["Be", 0.0122, 0.6137, 0.7964], ["Sr", 0.5028, 0.0467, 0.7581], ["O", 0.5755, 0.7047, 0.7471], ["O", 0.8125, 0.1222, 0.7121], ["O", 0.9879, 0.4896, 0.6271], ["O", 0.9294, 0.124, 0.8773], ["Be", 0.4645, 0.2853, 0.8977], ["O", 0.6678, 0.8157, 0.9603], ["Be", 0.7952, 0.0089, 0.9021], ["O", 0.9918, 0.1311, 0.7438], ["Be", 0.5585, 0.2569, 0.7176], ["O", 0.6839, 0.3173, 0.7399], ["O", 0.5222, 0.0066, 0.6274], ["Sr", 0.6958, 0.1942, 0.667], ["Be", 0.3232, 0.5223, 0.7834], ["Be", 0.9894, 0.8109, 0.9526], ["Sr", 0.6411, 0.5154, 0.6632], ["O", 0.5326, 0.5704, 0.8454], ["Be", 0.4895, 0.6557, 0.6421], ["Be", 0.5924, 0.6945, 0.78], ["O", 0.59, 0.8253, 0.7987], ["O", 0.009, 0.825, 0.919], ["Be", 0.4387, 0.7987, 0.7935], ["O", 0.8996, 0.9223, 0.7148], ["Be", 0.1471, 0.6723, 0.9504], ["Be", 0.3508, 0.275, 0.6951], ["O", 0.0172, 0.8824, 0.6735], ["O", 0.8384, 0.6961, 0.8378], ["Be", 0.9828, 0.3589, 0.6414], ["Be", 0.2049, 0.478, 0.95], ["Be", 0.4354, 0.5263, 0.8205], ["O", 0.9521, 0.5272, 0.7242], ["Sr", 0.8015, 0.2961, 0.7997], ["Sr", 0.092, 0.5043, 0.8872], ["O", 0.4711, 0.4623, 0.961], ["O", 0.1358, 0.809, 0.964], ["Be", 0.9338, 0.088, 0.7096], ["Be", 0.4334, 0.9161, 0.7008], ["Be", 0.8506, 0.1532, 0.7461], ["Be", 0.8694, 0.5138, 0.9484], ["O", 0.7912, 0.8639, 0.9115], ["O", 0.5044, 0.3512, 0.7062], ["Be", 0.9211, 0.8649, 0.9011], ["Be", 0.2947, 0.0067, 0.7132], ["O", 0.8242, 0.076, 0.9333], ["Be", 0.7979, 0.137, 0.8672], ["Be", 0.1014, 0.0419, 0.684], ["Sr", 0.334, 0.0197, 0.6528], ["Be", 0.3402, 0.3522, 0.6348], ["O", 0.1959, 0.6463, 0.8462], ["Sr", 0.7833, 0.4754, 0.8627], ["O", 0.0054, 0.9233, 0.7686], ["O", 0.8825, 0.5359, 0.9141], ["O", 0.0049, 0.9566, 0.6251], ["Be", 0.9724, 0.9839, 0.743], ["Sr", 0.1099, 0.3679, 0.7176], ["Be", 0.3517, 0.4515, 0.9115], ["O", 0.7549, 0.7165, 0.7872], ["Be", 0.1894, 0.5548, 0.8215], ["O", 0.1414, 0.1176, 0.8421], ["Be", 0.8775, 0.5551, 0.6996], ["O", 0.2708, 0.8672, 0.6955], ["Sr", 0.2855, 0.9809, 0.9295], ["O", 0.7195, 0.3758, 0.9594], ["O", 0.5758, 0.4256, 0.885], ["Be", 0.806, 0.6428, 0.8075], ["O", 0.4095, 0.9125, 0.8052], ["O", 0.0417, 0.1447, 0.6829], ["O", 0.5244, 0.9204, 0.6745], ["O", 0.4867, 0.9868, 0.9566], ["O", 0.7364, 0.0809, 0.7714], ["O", 0.3615, 0.2252, 0.6296], ["O", 0.2244, 0.9067, 0.8436], ["O", 0.8689, 0.2076, 0.6309], ["O", 0.3151, 0.1698, 0.9615], ["Be", 0.2571, 0.8904, 0.8081], ["Be", 0.0214, 0.6936, 0.907], ["Be", 0.5206, 0.5243, 0.8752], ["O", 0.8468, 0.4762, 0.6724], ["O", 0.2471, 0.9661, 0.7455], ["O", 0.3471, 0.6754, 0.7732], ["O", 0.8483, 0.5355, 0.7995], ["Sr", 0.1228, 0.1762, 0.7917], ["O", 0.77, 0.2405, 0.8511], ["Be", 0.5125, 0.8738, 0.6424], ["O", 0.8671, 0.6626, 0.6309], ["O", 0.3261, 0.5855, 0.7164], ["O", 0.1704, 0.7068, 0.9175], ["O", 0.3719, 0.7013, 0.6319], ["Be", 0.4278, 0.6977, 0.7414], ["Sr", 0.6574, 0.5389, 0.7447], ["O", 0.8618, 0.6609, 0.9623], ["Be", 0.383, 0.3151, 0.9486], ["O", 0.1912, 0.3991, 0.768], ["O", 0.4715, 0.1502, 0.8972], ["Be", 0.0157, 0.0629, 0.861], ["Sr", 0.6429, 0.8431, 0.7062], ["O", 0.6996, 0.3721, 0.6295], ["O", 0.4696, 0.507, 0.6281], ["Sr", 0.4768, 0.7779, 0.9295], ["Be", 0.0081, 0.8266, 0.6396], ["O", 0.1215, 0.7694, 0.7901], ["O", 0.4768, 0.5855, 0.9003], ["O", 0.253, 0.1106, 0.6956], ["O", 0.8169, 0.6554, 0.7041], ["O", 0.0209, 0.698, 0.872], ["Be", 0.7263, 0.9655, 0.7902], ["O", 0.2995, 0.3721, 0.6814]]}, "definitions": "The barrier for holes is the channel's valence edge less the insulator's, and that for electrons is the insulator's conduction edge less the channel's. By our own rule, the glass's valence edge passes over one filled level for every 20 anions, which in oxides usually puts it 0.2 to 0.7 eV under the highest, and with nitrogen can put it further. Its conduction edge passes over up to as many empty levels that are spread over fewer than ten atoms.", "run_times": ["r²SCAN and HSE06 on the channel's crystal (4 atoms): 11 s on 16 vCPUs (Intel Xeon).", "melt, quench and vibrations of the glass with PET-MAD, 6 runs (132 atoms): 1,200 to 2,584 s each on 4 vCPUs (AMD EPYC, Intel Xeon).", "r²SCAN relaxation of the glass in the DFT code, 6 runs (132 atoms): 157 to 358 s each on 16 vCPUs (AMD EPYC, Intel Xeon).", "levels of the glass in the DFT code, once with HSE06 and twice with dielectric-dependent PBE0, 6 runs (132 atoms): 187 to 289 s each on 16 vCPUs (AMD EPYC, Intel Xeon).", "melt and quench of the insulator on the channel with PET-MAD, 10 runs (317 atoms): 749 to 1,668 s each on 16 vCPUs (AMD EPYC, Intel Xeon).", "r²SCAN relaxation of the stack in the DFT code, 10 runs (407 atoms): 476 to 1,625 s each on 16 vCPUs (AMD EPYC, Intel Xeon)."]}